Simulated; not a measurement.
{"formula": "Tl3HgCd2F9", "space_group": "P-3m1", "property": "orbital make-up of the electronic states", "method": {"name": "r²SCAN, with Löwdin's projections of the states", "program": "our DFT code", "known_error": "In our tests on 61 crystals, our DFT code and VASP agreed within 0.05 eV on a centre and 1 point on a share nine times in ten, but another choice of orbitals often changes a share by 10 to 60% of itself, and typically moves a centre by 0.1 eV, or by 0.3 for an early metal's d and 0.7 for a metal's p."}, "notes": ["Our DFT code projects the states on free atoms' orbitals, made orthogonal by Löwdin's method, and our own script averages over energy, so counts and shares are approximate.", "A shell's centre is the mean energy of the middle 80% of its filled states, over all its element's atoms, and its marks are the means around their 10% and 90% points. Its count includes its share of the bonds, so a formally empty shell has one too.", "What a shell has below the lowest energy that is counted, as in the 2s bands of N, O and F, is left out, so its count can be short.", "In our tests against measurement (in arXiv:1505.05245 and arXiv:2007.11150), r²SCAN put the d states of Zn and Cd 1.6 to 3.2 eV too high.", "The shares of the highest filled and the lowest empty state are means over any states that are degenerate with them. Those within 0.3 eV can differ, since a flatter band nearby can outweigh that state.", "These states are calculated without spin–orbit coupling, which would split Hg 5d and Tl 6p.", "The remaining notes are on the crystal's structure and ground state.", "Without spin–orbit coupling, the gap in r²SCAN of a halide of Tl or Pb is typically about 10% too narrow.", "With spin–orbit coupling a gap in r²SCAN is usually too narrow, so it needn't be nearer the real one than the gap without."], "caution": "Some of these results are doubtful; see the notes after them.", "values": {"filled_shells": {"Tl 6s": {"electrons_per_atom": 1.9, "centre_eV": -2.53, "lower_mark_eV": -4.4, "upper_mark_eV": -0.9}, "Tl 6p": {"electrons_per_atom": 0.4, "centre_eV": -2.83, "lower_mark_eV": -4.9, "upper_mark_eV": -1.9}, "Hg 5d": {"electrons_per_atom": 9.9, "centre_eV": -3.98, "lower_mark_eV": -5.4, "upper_mark_eV": -1.1}, "Cd 4d": {"electrons_per_atom": 9.9, "centre_eV": -5.49, "lower_mark_eV": -6.4, "upper_mark_eV": -2.7}, "F 2p": {"electrons_per_atom": 5.7, "centre_eV": -2.51, "lower_mark_eV": -5.0, "upper_mark_eV": -1.2}}, "shares_within_0.3_eV_of_the_valence_band_top_percent": {"F 2p": 65, "Hg 5d": 22, "Cd 4d": 12, "the rest": 1}, "shares_within_0.3_eV_of_the_conduction_band_bottom_percent": {"Tl 6p": 33, "F 2p": 18, "Tl 6s": 3, "Cd 4d": 1, "the rest": 46}, "shares_of_the_highest_filled_state_percent": {"F 2p": 66, "Hg 5d": 20, "Cd 4d": 13, "the rest": 1}, "shares_of_the_lowest_empty_state_percent": {"Tl 6p": 50, "F 2p": 19, "Cd 4d": 1, "the rest": 29}}, "structure": {"cell": {"a": 6.296, "c": 7.69}, "sites": [["Tl", "1a", 0, 0, 0], ["Tl", "2d", "1/3", "2/3", 0.3469], ["Hg", "1b", 0, 0, 0.5], ["Cd", "2d", "1/3", "2/3", 0.8404], ["F", "3e", 0.5, 0, 0], ["F", "6i", 0.1716, 0.8284, 0.6678]], "relaxed_in": "r²SCAN", "starting_structure": "a calculated one from the Alexandria database"}, "ground_state": {"method": "r²SCAN", "program": "our DFT code", "energy_above_hull_meV_per_atom": 28, "magnetic_order": "none"}, "notes_on_the_results": {"notes": ["Energies are from the valence-band top, and states are counted down to −12 eV, or −17 for Tl 6s, Hg 5d and Cd 4d. A shell may have gaps between its marks, so its centre is a mean and needn't be a level. Weight in a distant band can pull a mark far out, and the centre too.", "The rest of the states lies in shells that aren't named, such as most elements' outer s, or in no orbital, as between the atoms. At the conduction-band bottom it is so large that the named shells are a poor description. Most metals' empty p shells aren't projected on, so their neighbours' counts and shares take in part of that weight."]}, "run_times": {"this_property": ["Our DFT code, r²SCAN single point with density of states (15 atoms, 100 k-points, 800-point k-mesh for the density of states): 19 s on 16 vCPUs (Intel Xeon)."]}}